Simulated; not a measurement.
{"formula": "V2Co2Rh", "space_group": "P4/mbm", "property": "relaxed structure and formation energy", "method": {"name": "r²SCAN", "program": "dft", "known_error": "On magnetic metals in our tests, it missed measured formation enthalpies by 0.08 eV per atom and volumes by 2% on average. Its competing phases and elements may have used any of our builds. Put on one zero, their energies agreed within 0.13 meV per atom in nine of ten, but about one magnetic run in fifty ended in another state."}, "notes": ["A learned potential took the relaxation's first steps, and DFT finished it. No distortion of lower symmetry was looked for, except any that an order of spins or orbitals brings, so the crystal may be unstable against one.", "The hull is built from a list of measured and predicted phases of these elements, in the same method. Most of those were relaxed by a learned potential and then loosely by DFT, which in a few left the potential's cell as it was.", "In our tests the cohesive energies of 22 transition metals missed by 0.4 eV per atom on average, and a compound carries its elements' errors in proportion.", "The states at the Fermi level are averaged over about 0.1 eV.", "The formation energy is relative to bcc V, ferromagnetic fcc Co (lower in r²SCAN than its usual form) and fcc Rh.", "Our list of phases has no other structure of this formula, so none was compared.", "r²SCAN puts the magnetic metals Cr, Fe and Co too low in energy beside many of their compounds, so one that has been made can seem unstable, most of all where that element is among its competing phases. In our tests, the formation energies of CoSb, Co₂P, Zr₂Co, HfCo₂, FeGe, FeSi and Cr₃Si lay about 0.1 to 0.2 eV per atom above measured ones, but those of Pt's alloys with Cr or Fe (CrPt₃, FePt, FePt₃ and Fe₃Pt) lay about as far below."], "caution": "Some of these results are doubtful; see the notes after them.", "values": {"formation_energy_eV_per_atom": -0.132, "energy_above_hull_meV_per_atom": 107, "cohesive_energy_eV_per_atom": 4.98, "band_gap_eV": 0.0, "states_at_fermi_level_per_eV_per_atom": 0.66, "unenhanced_sommerfeld_coefficient_mJ_per_K2_per_mol_of_atoms": 1.55, "density_g_per_cm3": 8.9, "volume_Å3_per_atom": 12.04, "magnetic_order": "antiferromagnetic", "kind_of_order_is_decided_in_this_method": false, "net_moment_μB_per_formula_unit": 0.0, "dimensions_of_bonding": 3, "is_polar": false, "nearest_neighbours_Å": {"V–Co": 2.31, "Co–Rh": 2.6}, "neighbours": {"V": "6 Co (2 at 2.31 and 4 at 2.44 Å), 2 V at 2.75 Å and 4 Rh at 2.81 Å", "Co": "6 V (2 at 2.31 and 4 at 2.44 Å), 3 Co (1 at 2.42 and 2 at 2.75 Å) and 2 Rh at 2.60 Å", "Rh": "4 Co at 2.60 Å, 2 Rh at 2.75 Å and 8 V at 2.81 Å"}, "lowest_mixture_of_other_formulas": [{"formula": "VCo", "space_group": "Pm-3m", "share_of_atoms": 0.4, "formation_energy_eV_per_atom": -0.155, "structure_is_from": "the Materials Project"}, {"formula": "VRh", "space_group": "Cmmm", "share_of_atoms": 0.4, "formation_energy_eV_per_atom": -0.442, "structure_is_from": "the Materials Project"}, {"formula": "Co", "share_of_atoms": 0.2}], "energy_above_that_mixture_meV_per_atom": 107}, "structure": {"cell": {"a": 6.612, "c": 2.754}, "sites": [["V", "4g", 0.172, 0.672, 0], ["Co", "4h", 0.3708, 0.8708, 0.5], ["Rh", "2b", 0, 0, 0.5]], "relaxed_in": "r²SCAN", "before_relaxation": {"source": "a calculated one from the Alexandria database", "space_group": "P4/mbm", "cell": {"a": 6.662, "c": 2.776}, "sites": [["V", "4g", 0.1721, 0.6721, 0], ["Co", "4h", 0.3712, 0.8712, 0.5], ["Rh", "2b", 0, 0, 0.5]]}}, "notes_on_the_results": {"notes": ["The magnetic order is undecided, since the lowest states are too close to rank with confidence. DFT often gives a metal weak moments that the real one lacks, so this one's may not be real."]}, "run_times": {"relaxation_and_ground_state": ["The learned potential PET-OMat, first guess at the structure, which DFT may not use (10 atoms): 11 s on 4 vCPUs (AMD EPYC).", "r²SCAN single point, 5 runs (spin-polarised): from 27 s (10 atoms, 72 k-points) to 3.6 min (20 atoms, 128 k-points, light settings) on 4 vCPUs, summing to 11 min.", "r²SCAN single point, 9 runs (20 atoms, spin-polarised, light settings): from 42 s to 2.4 min (both of those: 128 k-points) on 16 vCPUs, summing to 12 min.", "r²SCAN relaxation, 4 runs (10 atoms): from 10 s (704 k-points, 4 steps) to 28 s (704 k-points, spin-polarised, 4 steps) on 16 vCPUs (AMD EPYC), summing to 73 s.", "r²SCAN relaxation (10 atoms, 288 k-points, 5 steps): 22 s on 4 vCPUs (Intel Xeon).", "r²SCAN single point, 27 runs (10 atoms): from 8 s (252 k-points, light settings) to 43 s (704 k-points, spin-polarised) on 4 vCPUs, summing to 14 min.", "r²SCAN single point, 11 runs (spin-polarised): from 10 s to 22 s (both of those: 10 atoms, 252 k-points, light settings) on 16 vCPUs (AMD EPYC), summing to 2.8 min.", "r²SCAN single point with band energies (10 atoms, 704 k-points, bands at 278 k-points, spin-polarised): 24 s on 16 vCPUs (AMD EPYC).", "Together these used 6.1 vCPU-hours."]}}